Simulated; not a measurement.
{"formula": "ScNbO4", "space_group": "P2/c", "property": "Raman spectrum", "method": {"name": "harmonic modes at Γ, from force constants, Born charges and Raman tensors by perturbation theory in r²SCAN, with Placzek's formula for a powder's areas at 532 nm and 300 K, off resonance", "program": "The DFT code, with our own scripts for the modes, their symmetries and their areas", "known_error": "In our tests on 40 insulators, half of 110 measured Raman lines were met within 1.4%, and nine in ten within 7%; the line of largest area was the one that is measured strongest in 8 of 10 crystals (whose spectra we took from memory), and no efficiency was set against a measured one."}, "notes": ["Strongest means of largest area. Widths aren't calculated, and a narrow line may stand taller.", "The remaining notes are on the crystal's structure and ground state.", "In a wide-gap oxide of Ti, V, Nb, Ta, Mo or W, the gap in r²SCAN is typically 0 to 15% below the measured edge of absorption, by our tests."], "caution": "Some of these results are doubtful; see the notes after them.", "structure": {"cell": {"a": 4.822, "b": 5.688, "c": 5.092, "beta": 91.07}, "sites": [["Sc", "2e", 0, 0.1824, 0.25], ["Nb", "2f", 0.5, 0.6839, 0.25], ["O", "4g", 0.2361, 0.1144, 0.5927], ["O", "4g", 0.2815, 0.3938, 0.0622]], "relaxed_in": "r²SCAN", "starting_structure": "a calculated one from the Materials Project"}, "values": {"lines_allowed_by_symmetry": 18, "strongest_line_cm-1": 505, "strongest_line_percent_of_area": 13, "strongest_line_efficiency_1e-9_per_cm_per_sr": 230, "total_efficiency_1e-9_per_cm_per_sr": 1700, "lines": [{"frequency_cm-1": 140, "symmetry": "Bg", "area_percent_of_strongest": 47, "kinetic_energy_and_motion": "Nb 70%, Sc 19%"}, {"frequency_cm-1": 278, "symmetry": "Ag", "area_percent_of_strongest": 42, "kinetic_energy_and_motion": "O 83%"}, {"frequency_cm-1": 293, "symmetry": "Ag", "area_percent_of_strongest": 36, "kinetic_energy_and_motion": "Sc 51%, Nb 27%, O 22%"}, {"frequency_cm-1": 361, "symmetry": "Ag", "area_percent_of_strongest": 80, "kinetic_energy_and_motion": "O 94%"}, {"frequency_cm-1": 415, "symmetry": "Ag", "area_percent_of_strongest": 69, "kinetic_energy_and_motion": "O 96%"}, {"frequency_cm-1": 505, "symmetry": "Ag", "area_percent_of_strongest": 100, "kinetic_energy_and_motion": "O 96%; stretches Nb–O"}, {"frequency_cm-1": 612, "symmetry": "Bg", "area_percent_of_strongest": 94, "kinetic_energy_and_motion": "O 97%; stretches Nb–O"}, {"frequency_cm-1": 821, "symmetry": "Ag", "area_percent_of_strongest": 99, "kinetic_energy_and_motion": "O 96%; stretches Nb–O"}], "other_lines_cm-1": [149, 182, 203, 243, 300, 379, 400, 469, 617, 655], "optical_modes_by_where_symmetry_allows_them": {"Raman": "8Ag + 10Bg", "infrared": "7Au + 8Bu"}, "mean_electronic_permittivity": 4.98}, "ground_state": {"method": "r²SCAN", "program": "dft", "energy_above_hull_meV_per_atom": 0, "magnetic_order": "none"}, "notes_on_the_results": {"notes": ["Of the 18 lines, 8 are described in full. What is described has about 76% of the area, and takes in the 8 strongest.", "The line at 821 cm⁻¹ is 99% as strong as the strongest, so a small error could make them change places.", "A separate calculation of its harmonic spectrum, by frozen waves, found no imaginary mode at its own wavevectors."]}, "run_times": {"this_property": ["r²SCAN DFPT Γ-point phonons, permittivity and Born charges with their ground state (12 atoms, 72 k-points, 288-point k-mesh for the field's response in a reduced basis): 3.7 min on 16 vCPUs (Intel Xeon).", "r²SCAN DFPT Raman tensors and χ⁽²⁾ with their ground state (12 atoms, 36 k-points, 4×4×4 k-mesh for the field's response in a reduced basis): 2.4 min on 16 vCPUs (AMD EPYC).", "Together these used 98 vCPU-minutes."]}}